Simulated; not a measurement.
{"formula": "CrMnNi14", "space_group": "P4/mmm", "property": "relaxed structure and formation energy", "method": {"name": "r²SCAN", "program": "dft", "known_error": "On magnetic metals in our tests, it missed measured formation enthalpies by 0.08 eV per atom and volumes by 2% on average. Its competing phases and elements may have used any of our builds. Put on one zero, their energies agreed within 0.13 meV per atom in nine of ten, but about one magnetic run in fifty ended in another state."}, "notes": ["A learned potential took the relaxation's first steps, and DFT finished it. No distortion of lower symmetry was looked for, except any that an order of spins or orbitals brings, so the crystal may be unstable against one.", "The hull is built from a list of measured and predicted phases of these elements, in the same method. Most of those were relaxed by a learned potential and then loosely by DFT, which in a few left the potential's cell as it was.", "In our tests the cohesive energies of 22 transition metals missed by 0.4 eV per atom on average, and a compound carries its elements' errors in proportion.", "The states at the Fermi level are averaged over about 0.1 eV.", "A label such as Ni1 counts that element's sites, in the structure's order.", "Our list of phases has no other structure of this formula, so none was compared.", "r²SCAN puts the magnetic metals Cr, Fe and Co too low in energy beside many of their compounds, so one that has been made can seem unstable, most of all where that element is among its competing phases. In our tests, the formation energies of CoSb, Co₂P, Zr₂Co, HfCo₂, FeGe, FeSi and Cr₃Si lay about 0.1 to 0.2 eV per atom above measured ones, but those of Pt's alloys with Cr or Fe (CrPt₃, FePt, FePt₃ and Fe₃Pt) lay about as far below.", "r²SCAN can give a metal moments that are too large, or that the real one lacks, and can choose the wrong order."], "caution": "Some of these results are doubtful; see the notes after them.", "values": {"formation_energy_eV_per_atom": -0.021, "energy_above_hull_meV_per_atom": 29, "cohesive_energy_eV_per_atom": 4.51, "band_gap_eV": 0.0, "states_at_fermi_level_per_eV_per_atom": 1.28, "unenhanced_sommerfeld_coefficient_mJ_per_K2_per_mol_of_atoms": 3.02, "density_g_per_cm3": 8.87, "volume_Å3_per_atom": 10.86, "magnetic_order": "ferromagnetic", "kind_of_order_is_decided_in_this_method": false, "net_moment_μB_per_formula_unit": 16.11, "dimensions_of_bonding": 3, "is_polar": false, "nearest_neighbours_Å": {"Ni–Ni": 2.45, "Cr–Ni": 2.48, "Mn–Ni": 2.48}, "neighbours": {"Cr": "12 Ni (4 at 2.48 and 8 at 2.52 Å) [cuboctahedron]", "Mn": "12 Ni (4 at 2.48 and 8 at 2.52 Å) [cuboctahedron]", "Ni1, Ni2 and Ni3": "12 Ni at 2.45 to 2.48 Å [cuboctahedron]", "Ni4": "2 Cr at 2.48 Å, 2 Mn at 2.48 Å and 8 Ni at 2.52 Å [cuboctahedron]", "Ni5": "10 Ni at 2.45 to 2.52 Å, 1 Cr at 2.52 Å and 1 Mn at 2.52 Å [cuboctahedron]"}, "shortest_distances_of_other_pairs_Å": {"Cr–Mn": 3.51}, "lowest_mixture_of_other_formulas": [{"formula": "Ni", "share_of_atoms": 0.688}, {"formula": "MnNi3", "space_group": "Pm-3m", "share_of_atoms": 0.25, "formation_energy_eV_per_atom": -0.203, "structure_is_from": "the Materials Project"}, {"formula": "Cr", "share_of_atoms": 0.062}], "energy_above_that_mixture_meV_per_atom": 29}, "structure": {"cell": {"a": 4.966, "c": 7.047}, "sites": [["Cr", "1a", 0, 0, 0], ["Mn", "1c", 0.5, 0.5, 0], ["Ni", "1b", 0, 0, 0.5], ["Ni", "1d", 0.5, 0.5, 0.5], ["Ni", "2e", 0, 0.5, 0.5], ["Ni", "2f", 0, 0.5, 0], ["Ni", "8r", 0.2496, 0.2496, 0.2563]], "relaxed_in": "r²SCAN", "before_relaxation": {"source": "a calculated one from the Alexandria database", "space_group": "P4/mmm", "cell": {"a": 5.013, "c": 7.037}, "sites": [["Cr", "1a", 0, 0, 0], ["Mn", "1c", 0.5, 0.5, 0], ["Ni", "1b", 0, 0, 0.5], ["Ni", "1d", 0.5, 0.5, 0.5], ["Ni", "2e", 0, 0.5, 0.5], ["Ni", "2f", 0, 0.5, 0], ["Ni", "8r", 0.2488, 0.2488, 0.2512]]}}, "notes_on_the_results": {"notes": ["The formation energy is relative to antiferromagnetic bcc Cr, antiferromagnetic δ-Mn (lower in r²SCAN than its usual form) and ferromagnetic fcc Ni.", "The relaxed crystal is itself among the listed phases, one from Alexandria.", "The magnetic order is undecided, since the lowest states are too close to rank with confidence."]}, "run_times": {"relaxation_and_ground_state": ["The learned potential PET-OMat, first guess at the structure, which DFT may not use (16 atoms): 11 s on 4 vCPUs (AMD EPYC).", "r²SCAN single point, 4 runs (16 atoms, spin-polarised): from 34 s (64 k-points) to 73 s (256 k-points, light settings) on 4 vCPUs (Intel Xeon), summing to 3.3 min.", "r²SCAN single point, 6 runs (spin-polarised): from 48 s (16 atoms, 1,210 k-points) to 2.8 min (64 atoms, 64 k-points, light settings) on 16 vCPUs, summing to 7.3 min.", "r²SCAN relaxation, 2 runs (16 atoms, 216 k-points, spin-polarised): 20 s (5 steps) and 32 s (6 steps) on 16 vCPUs (Intel Xeon).", "r²SCAN single point, 5 runs (spin-polarised, light settings): from 89 s (32 atoms, 128 k-points) to 5.5 min (64 atoms, 64 k-points) on 16 vCPUs, summing to 16 min.", "r²SCAN single point with band energies (16 atoms, 1,210 k-points, bands at 144 k-points, spin-polarised): 51 s on 16 vCPUs (AMD EPYC).", "Together these used 7.0 vCPU-hours."]}}